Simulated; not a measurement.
{"formula": "CuO", "space_group": "P4_2/mmc", "property": "relaxed structure and ground state", "method": {"name": "AM05", "program": "VASP 6.6.1", "in_general": "The crystal is relaxed with density functional theory in VASP, a plane-wave PAW code, using AM05, a GGA functional, with spin. DFT starts from a learned potential's guess (PET-MAD or PET-OMat) where that lies near the starting structure, and from the starting structure too where the guess goes far. A few collinear magnetic orders are tried wherever a moment survives, and the relaxation keeps the starting symmetry unless such an order lowers it. All this is at 0 K, for perfectly ordered crystals, without zero-point energy, spin–orbit coupling, a Hubbard U or long-range dispersion forces. VASP gives the energies, forces and stresses, and our own optimiser moves the atoms and the cell, with the stress corrected for the finite cutoff."}, "values": {"volume_Å3_per_atom": 10.74, "density_g_per_cm3": 6.15, "band_gap_eV": 0.0, "magnetic_order": "none"}, "structure": {"cell": {"a": 2.904, "c": 5.093}, "sites": [["Cu", "2c", 0, 0.5, 0], ["O", "2e", 0, 0, 0.25]], "relaxed_in": "AM05", "starting_structure": "a measured one from the Crystallography Open Database", "before_relaxation": {"space_group": "C2/c", "cell": {"a": 4.684, "b": 3.423, "c": 5.129, "beta": 99.54}, "sites": [["Cu", "4c", 0.25, 0.25, 0], ["O", "4e", 0, 0.0816, 0.25]]}}, "measured": ["The calculation began from the structure of COD 7212242 (Volanti et al., CrystEngComm, 2010, doi:10.1039/b922978g)."], "notes_on_the_results": {"notes": ["Relaxed CuO: space group P4_2/mmc, 4 atoms in the primitive cell, 10.74 Å³ per atom, 6.15 g/cm³", "The crystal began in space group C2/c with 4 atoms in the primitive cell, and ended within 0.03 Å of this higher symmetry.", "Neighbours: Cu has 4 O at 1.93 Å and 4 Cu at 2.90 Å [CuO₄ square, angles 82 to 98°]. O has 4 Cu at 1.93 Å.", "DFT ends in this structure both from the starting structure and from a learned potential's guess.", "Elemental O couldn't be calculated in AM05, so there is no formation energy.", "Magnetism: no moments. No lower state came from starting with parallel or opposed spins.", "Band gap (AM05): none, so it is a metal. The density of states at the Fermi level, averaged over about 0.1 eV, is 0.55 per eV per atom."]}, "run_times": {"this_calculation": ["VASP, AM05 single point, 12 runs (light settings): from 9 s (4 atoms, 324 k-points) to 75 s (8 atoms, 192 k-points, spin-polarised) on 16 vCPUs, summing to 4.7 min.", "The learned potential PET-OMat, finite-difference Hessian to precondition DFT's relaxation, 4 runs (4 atoms): 9 to 11 s each on 4 vCPUs (AMD EPYC), summing to 38 s.", "VASP, AM05 relaxation, 4 runs (4 atoms): from 33 s (192 k-points, 3 steps) to 2.2 min (2,366 k-points, 3 steps) on 16 vCPUs, summing to 5.3 min.", "VASP, AM05 single point with band energies (4 atoms, 980 k-points, bands at 624 k-points): 64 s on 16 vCPUs (Intel Xeon).", "Together these used 3.0 vCPU-hours."]}}